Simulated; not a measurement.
{"formula": "Cu2HfIn", "space_group": "Fm-3m", "property": "barrier to an atom's migration", "of": {"atom": "Cu", "mechanism": "interstitial", "path": "the easiest that leads in all three directions"}, "method": {"name": "r²SCAN in a supercell, on paths from nudged elastic bands in the learned potential PET-MAD", "program": "The DFT code, with UPET 0.3.1 and ASE 3.30 for the paths", "known_error": ""}, "notes": ["The barrier is the least energy, above the lowest form of one isolated interstitial, at which the hops that were found join into one network in three directions. The energy to make the interstitial, its binding to other defects, and zero-point motion are left out.", "The supercell has 64 atoms and repeats every 11.0 Å, with the crystal's lattice held. The interstitial is neutral, since the crystal is a metal.", "The potential's own figures, the hops' lengths and the size corrections come from structures that the learned potential PET-MAD relaxed and DFT didn't. The potential was trained on r²SCAN.", "Each energy has its own size correction, for the strain between the defect and its periodic copies, which the potential finds in a cell of 256 atoms.", "The search follows a limited number of forms and hops, and can miss a lower path.", "Fixed settings of the search for hops, unless a run says otherwise: BFGS relaxes the defect's forms to 0.015 eV/Å or for 150 steps, whichever comes first. Each hop is first relaxed halfway along, in up to 5 of the roomiest ways past the atoms in between. Only hops that may bear on a barrier, and a few more, get a band, by one of those ways. Another way gets one only if its middle lies below that band's top, so a lower way can be missed. A band starts with 5 to 9 images between its ends, and has springs of 1 eV/Å² and the improved tangent. FIRE moves it to 0.3 eV/Å or for 25 steps, and then, with its top image climbing and looser limits for the others, to 0.04 eV/Å or for 80 steps. A band that passes a resting place is split there. A top image that hasn't settled is then moved on its own, by BFGS. A hop is given up if its ends relax to other places, if over 0.12 eV/Å is left on its top image, or if an atom jumps over 2.2 Å between images. In a larger cell BFGS relaxes each form and saddle to 0.01 eV/Å or for 110 steps, with a saddle kept from moving along its unstable mode, or along its band if none is found. It counts as lost there if its fastest atom's distance to one of its 4 nearest neighbours changes by over 0.3 Å. Any band still running 120 minutes into the search is stopped, and so is any relaxation at 180 minutes.", "Fixed settings of the denser bands in PET-MAD: up to 12 hops that still have no saddle, and may decide the easiest path or the barrier that was asked for, get such bands from two starts, and keep the lower. Those have 7 to 35 images between their ends, whatever number the run has set, and springs of 5 eV/Å². FIRE moves them whole for up to 250 steps, and only then do their top images climb, by BFGS. They are given up 220 minutes into the search, and in this potential the search's other two limits on time are 180 minutes longer than usual.", "Fixed settings of DFT's correction of a hop: it takes up to 10 quasi-Newton steps, which start from the potential's force constants and move no atom over 0.2 Å. They end once the next is predicted to change the energy by under 0.02 eV, or 0.06 after the last that is allowed, and that change is added. A saddle whose first forces reach 0.15 eV/Å (rms) is also tested by a step off it, if any step is left.", "The values leave out spin–orbit coupling."], "structure": {"cell": {"a": 6.349}, "sites": [["Cu", "8c", 0.25, 0.25, 0.25], ["Hf", "4a", 0, 0, 0], ["In", "4b", 0.5, 0.5, 0.5]], "relaxed_in": "r²SCAN", "starting_structure": "a calculated one from the Materials Project"}, "values": {"barrier_in_all_three_directions_eV": 0.17, "hops_calculated_in_DFT": [{"between": "form B and form A", "atoms_move_by_Å": [1.04, 0.75], "saddle_above_the_lowest_form_eV": 0.1}, {"between": "form B and form A", "atoms_move_by_Å": [1.16, 1.04], "saddle_above_the_lowest_form_eV": 0.17}], "energy_above_the_lowest_form_eV": {"form B": 0.0, "form A": 0.03}, "neighbours_of_the_atom_that_moves_farthest": {"at_the_limiting_saddle": "2 Cu at 2.17 Å and 1 In at 2.29 Å", "nearest_other_atom_there": "Hf at 2.48 Å"}, "size_correction_in_the_barrier_eV": 0.05, "by_the_learned_potential_alone": {"barrier_in_all_three_directions_eV": 0.12, "energies_along_the_limiting_hop_without_size_correction_eV": [0.08, 0.09, 0.11, 0.14, 0.1, 0.09, 0.02], "limiting_hop_bows_by_Å": 0.3}}, "ground_state": {"method": "r²SCAN", "program": "dft", "energy_above_hull_meV_per_atom": 0, "magnetic_order": "none"}, "notes_on_the_results": {"notes": ["As the potential relaxes it, without DFT, the interstitial can rest in several forms. Form A is a pair of Cu atoms 2.11 Å apart, in place of one on a site of Cu. Form B, which is 0.02 eV lower, is at (0.00, 0.14, 0.27), with 2 Cu at 2.18 to 2.22 Å, 1 In at 2.29 Å and 2 Hf at 2.35 to 2.69 Å.", "On the potential's interstitial and saddle, r²SCAN found forces of 0.07 eV/Å (rms). Relaxing them in r²SCAN moved atoms by up to 0.08 Å. That took 1 step for the interstitial and 1 step for the saddle.", "Of 7 candidate hops, the potential has a finished band for 6. The search dropped 1 of the 7 beforehand, for lying over about 5 eV halfway or for sliding to another resting place. With no correction for the cell's size, it has the limiting hop's top at 0.14 eV. The lowest hop that this calculation left to the potential is one from form B to form B, of 1.45 Å, with its top at 0.18 eV.", "The easiest path, which crosses the crystal in the ab plane, takes 0.10 eV, by a calculation that rests partly on structures which only the potential relaxed.", "In the supercell the potential has 0.08 eV for the saddle that limits its own easiest path, and on the same structures, with no atom moved, a second potential, PET-OMat, has −0.03 eV."]}, "run_times": {"this_property": ["The learned potential PET-MAD, relaxations and nudged elastic bands for an interstitial's hops, then single points of the smaller cell in PET-OMat (65 atoms, at least 6 paths, minima and saddles relaxed again with 257 atoms): 8.7 min on 16 vCPUs (AMD EPYC).", "The learned potential PET-MAD, finite-difference Hessian to precondition DFT's steps, 4 runs (65 atoms): 47 to 69 s each on 4 vCPUs (AMD EPYC), summing to 3.6 min.", "r²SCAN single point, 8 runs (65 atoms, 4×4×4 k-mesh): 2.8 to 8.5 min each on 16 vCPUs (Intel Xeon), summing to 44 min.", "Together these used 14 vCPU-hours."]}}